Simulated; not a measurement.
{"formula": "ZrNb4Mo", "space_group": "C2/m", "property": "relaxed structure and formation energy", "method": {"name": "r²SCAN", "program": "dft", "known_error": "On alloys and other crystals with few anions or none in our tests, it missed measured formation enthalpies by 0.05 eV per atom and volumes by 1.5% on average. Its competing phases and elements may have used any of our builds. Put on one zero, their energies agreed within 0.13 meV per atom in nine of ten, but about one magnetic run in fifty ended in another state."}, "notes": ["A learned potential took the relaxation's first steps, and DFT finished it. No distortion of lower symmetry was looked for, except any that an order of spins or orbitals brings, so the crystal may be unstable against one.", "The hull is built from a list of measured and predicted phases of these elements, in the same method. Most of those were relaxed by a learned potential and then loosely by DFT, which in a few left the potential's cell as it was.", "In our tests the cohesive energies of 22 transition metals missed by 0.4 eV per atom on average, and a compound carries its elements' errors in proportion.", "The states at the Fermi level are averaged over about 0.1 eV.", "A label such as Nb1 counts that element's sites, in the structure's order.", "The formation energy is relative to ω-Zr (lower in r²SCAN than its usual form), bcc Nb and bcc Mo.", "Our list of phases has no other structure of this formula, so none was compared."], "values": {"formation_energy_eV_per_atom": 0.008, "energy_above_hull_meV_per_atom": 58, "cohesive_energy_eV_per_atom": 6.17, "band_gap_eV": 0.0, "states_at_fermi_level_per_eV_per_atom": 1.19, "unenhanced_sommerfeld_coefficient_mJ_per_K2_per_mol_of_atoms": 2.8, "density_g_per_cm3": 8.46, "volume_Å3_per_atom": 18.28, "magnetic_order": "none", "dimensions_of_bonding": 3, "is_polar": false, "nearest_neighbours_Å": {"Nb–Mo": 2.78, "Nb–Nb": 2.8, "Zr–Mo": 2.8}, "neighbours": {"Zr": "2 Mo at 2.80 Å and 12 Nb at 2.95 to 3.28 Å", "Nb1": "3 Mo (1 at 2.78 and 2 at 3.37 Å), 8 Nb at 2.80 to 3.54 Å and 3 Zr (2 at 2.95 and 1 at 3.26 Å)", "Nb2": "8 Nb at 2.80 to 3.27 Å, 3 Mo (2 at 2.84 and 1 at 3.45 Å) and 3 Zr (1 at 2.99 and 2 at 3.28 Å)", "Mo": "12 Nb (6 at 2.78 to 2.84 and 6 at 3.37 to 3.45 Å) and 2 Zr at 2.80 Å"}, "lowest_mixture_of_other_formulas": [{"formula": "Nb2Mo", "space_group": "I4/mmm", "share_of_atoms": 0.5, "formation_energy_eV_per_atom": -0.1, "structure_is_from": "Alexandria"}, {"formula": "Nb", "share_of_atoms": 0.333}, {"formula": "Zr", "share_of_atoms": 0.167}], "energy_above_that_mixture_meV_per_atom": 58}, "structure": {"cell": {"a": 9.946, "b": 4.727, "c": 5.601, "beta": 123.61}, "sites": [["Zr", "2a", 0, 0, 0], ["Nb", "4i", 0.3182, 0, 0.6554], ["Nb", "4i", 0.3455, 0, 0.183], ["Mo", "2c", 0, 0, 0.5]], "relaxed_in": "r²SCAN", "before_relaxation": {"source": "a calculated one from the Alexandria database", "space_group": "C2/m", "cell": {"a": 9.992, "b": 4.744, "c": 5.617, "beta": 123.75}, "sites": [["Zr", "2a", 0, 0, 0], ["Nb", "4i", 0.3196, 0, 0.6559], ["Nb", "4i", 0.3448, 0, 0.1813], ["Mo", "2c", 0, 0, 0.5]]}}, "notes_on_the_results": {"notes": ["No lower state came from starting with parallel or opposed spins."]}, "run_times": {"relaxation_and_ground_state": ["The learned potential PET-MAD, first guess at the structure, which DFT may not use (6 atoms): 13 s on 4 vCPUs (AMD EPYC).", "r²SCAN single point, 17 runs (6 atoms): from 9 s (300 k-points, light settings) to 23 s (300 k-points, spin-polarised, light settings) on 4 vCPUs (AMD EPYC), summing to 4.4 min.", "r²SCAN single point, 2 runs (12 atoms, 192 k-points, spin-polarised, light settings): 12 to 13 s each on 16 vCPUs (AMD EPYC).", "r²SCAN relaxation, 2 runs (6 atoms): 11 s (384 k-points, 9 steps) and 17 s (864 k-points, 5 steps) on 16 vCPUs (AMD EPYC).", "r²SCAN single point with band energies (6 atoms, 420 k-points, bands at 546 k-points): 8 s on 16 vCPUs (AMD EPYC).", "Together these used 35 vCPU-minutes."]}}